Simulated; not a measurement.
{"material": "amorphous As₃₆Sb₁₁S₅₃", "family": "chalcogenide glasses", "design": {"Ge": 0, "As": 36, "Sb": 11, "Si": 0, "Ga": 0, "chalcogens": {"S": 100}}, "nominal_atomic_percent": {"As": 36, "Sb": 11, "S": 53.0}, "method": "One small cell of this glass, which a learned potential quenched from the melt. r²SCAN-D3 in the DFT code relaxed the atoms without spin, in a cell whose volume the potential had set, and HSE06 was run on the result. A gap lies between a cell's highest filled and lowest empty levels at Γ. The gap without tail states leaves about four orbitals per hundred atoms out of each band. The formation energy is from the elements' crystals, with no correction. The quench is many orders of magnitude faster than any real melt's, and the glass has no hydrogen or pores, so a deposited film may be denser or lighter. This composition may crystallise or unmix when it is really melted. In tests r²SCAN-D3 lowered the potential's resting cells by 20 to 75 meV/atom, so the potential's structures are approximate. No glass with Sb and without Ge was compared with measurements. In such selenides this potential has given Sb four Se at 2.72 Å, where measured Ge–Ga–Sb–Se glasses have three at 2.58 Å, so this network may be its artefact.", "check_against_measurements": "None of these values has been checked against measurements.", "atoms_in_the_cell": {"As": 29, "S": 43, "Sb": 9}, "shows_crystalline_order": false, "formation_energy_ev_per_atom": -0.091, "r2scan_gap_ev": 1.604, "r2scan_gap_without_tail_states_ev": 1.995, "hse06_gap_ev": 2.11, "hse06_gap_without_tail_states_ev": 2.512, "relaxation": {"converged": true, "steps": 12, "energy_change_ev": -1.275, "largest_force_left_ev_per_angstrom": 0.042}, "structure_from_the_learned_potential": {"cubic_cell_side_angstrom": 13.129, "positions_angstrom": {"As": [[0.485, 8.221, 5.785], [0.794, 7.804, 2.303], [5.471, 10.717, 3.832], [1.95, 7.771, 10.248], [3.396, 0.09, 4.539], [4.105, 8.676, 3.293], [0.853, 10.673, 10.265], [9.411, 8.46, 0.386], [12.311, 9.639, 3.078], [4.149, 12.842, 10.3], [6.284, 7.887, 2.3], [11.804, 10.83, 0.89], [9.425, 2.157, 12.032], [2.374, 11.324, 1.76], [8.443, 2.403, 5.935], [6.634, 1.019, 0.757], [2.877, 4.812, 11.649], [4.901, 2.482, 12.806], [12.583, 2.061, 12.95], [5.47, 6.658, 10.119], [12.684, 6.933, 7.818], [3.145, 0.752, 12.406], [12.065, 13.128, 8.794], [9.614, 12.96, 3.43], [0.665, 2.443, 10.738], [10.888, 5.093, 5.976], [7.667, 9.23, 11.919], [9.894, 2.33, 3.778], [4.13, 2.819, 2.048]], "S": [[0.555, 6.537, 4.205], [2.635, 8.184, 6.416], [11.065, 12.927, 1.694], [2.989, 9.817, 10.334], [9.63, 3.774, 7.316], [11.933, 2.452, 4.682], [0.787, 4.703, 10.72], [12.628, 6.697, 0.829], [9.689, 8.487, 11.247], [7.154, 6.149, 8.707], [4.076, 4.874, 9.703], [7.193, 9.967, 2.567], [6.672, 3.763, 5.573], [2.849, 7.015, 12.189], [4.833, 0.255, 6.296], [7.769, 10.525, 8.81], [0.02, 8.69, 11.021], [0.657, 3.044, 1.46], [3.336, 9.328, 1.267], [0.45, 10.407, 8.03], [4.062, 12.294, 0.565], [0.738, 11.53, 0.192], [4.895, 4.904, 2.413], [12.889, 4.838, 7.053], [10.556, 7.073, 7.067], [10.346, 0.209, 7.305], [7.181, 6.943, 4.131], [11.887, 2.16, 9.534], [11.021, 3.679, 12.633], [2.154, 1.984, 4.813], [5.378, 1.441, 9.562], [9.571, 10.198, 5.773], [10.462, 8.372, 3.238], [11.044, 11.888, 10.395], [5.868, 1.548, 2.836], [1.844, 11.696, 5.243], [2.373, 0.134, 8.911], [8.061, 11.417, 12.296], [5.944, 9.906, 5.888], [9.06, 6.255, 0.81], [8.106, 3.054, 10.43], [8.236, 2.629, 0.772], [6.572, 5.909, 11.938]], "Sb": [[7.181, 4.598, 3.307], [11.222, 11.941, 5.419], [3.729, 1.897, 7.764], [2.814, 10.568, 7.238], [0.385, 1.246, 3.176], [10.924, 6.028, 2.454], [8.618, 5.48, 10.577], [8.621, 12.426, 10.085], [7.7, 11.544, 6.578]]}}, "structure_relaxed_by_dft": {"cubic_cell_side_angstrom": 13.129, "positions_angstrom": {"As": [[0.691, 8.103, 5.754], [0.736, 7.963, 2.324], [5.468, 10.666, 3.909], [1.969, 7.858, 10.375], [3.386, 13.122, 4.398], [4.124, 8.682, 3.22], [0.818, 10.679, 10.238], [9.526, 8.524, 13.112], [12.161, 9.644, 3.208], [4.306, 0.002, 10.13], [6.354, 7.98, 2.245], [11.742, 10.975, 1.07], [9.471, 2.082, 12.197], [2.591, 11.553, 1.638], [8.437, 2.408, 6.111], [6.636, 1.027, 0.765], [2.794, 4.794, 11.517], [5.097, 2.659, 12.814], [12.519, 1.959, 12.999], [5.408, 6.625, 9.878], [0.009, 6.688, 7.717], [3.314, 1.046, 12.214], [12.074, 0.096, 8.857], [9.465, 12.853, 3.735], [0.619, 2.482, 10.844], [11.02, 5.099, 6.03], [7.507, 9.357, 11.946], [9.84, 2.189, 3.952], [4.097, 2.793, 1.991]], "S": [[0.6, 6.541, 4.105], [2.865, 8.06, 6.435], [10.904, 12.989, 1.947], [2.978, 9.892, 10.523], [9.705, 3.823, 7.336], [11.9, 2.172, 4.905], [0.601, 4.743, 10.872], [12.638, 6.8, 0.879], [9.329, 8.578, 10.868], [7.022, 5.783, 8.55], [3.805, 4.97, 9.505], [7.208, 10.068, 2.571], [6.7, 3.737, 5.534], [2.851, 6.919, 12.253], [4.852, 0.271, 6.08], [7.448, 10.737, 8.882], [13.129, 8.759, 11.112], [0.571, 2.892, 1.556], [3.608, 9.584, 1.194], [0.524, 10.245, 7.994], [4.061, 12.3, 0.098], [0.641, 11.633, 0.334], [4.59, 4.871, 2.762], [13.114, 4.615, 6.817], [10.899, 6.873, 7.454], [10.302, 0.284, 7.45], [7.061, 6.987, 4.157], [11.798, 2.213, 9.725], [11.014, 3.637, 12.779], [2.059, 1.802, 4.892], [5.541, 1.638, 9.179], [9.685, 10.076, 6.126], [10.368, 8.339, 3.317], [11.091, 11.811, 10.332], [5.862, 1.584, 2.823], [2.113, 11.293, 5.013], [2.462, 0.275, 8.798], [8.073, 11.547, 12.258], [6.007, 9.778, 5.928], [9.033, 6.371, 0.557], [8.164, 2.926, 10.583], [8.289, 2.566, 0.925], [6.438, 6.063, 11.805]], "Sb": [[6.989, 4.685, 3.286], [11.199, 11.908, 5.63], [3.76, 1.955, 7.491], [2.904, 10.425, 7.205], [0.275, 1.095, 3.251], [10.776, 6.098, 2.295], [8.464, 5.402, 10.521], [8.682, 12.489, 10.078], [7.707, 11.458, 6.565]]}}, "run_times": ["a learned potential's quench at 0.5 K/ps in LAMMPS, 4 melts to a run, 4 runs (400 atoms): 5,968 to 6,995 s each on 4 vCPUs (AMD EPYC).", "a learned potential's quench of 6 small cells in LAMMPS (81 atoms): 404 s on 4 vCPUs (AMD EPYC).", "r²SCAN-D3 relaxation, 6 runs (80 to 81 atoms): 146 to 470 s each on 16 vCPUs (Intel Xeon).", "r²SCAN-D3 single point, 6 runs (80 to 81 atoms): 9 to 24 s each on 16 vCPUs (Intel Xeon).", "HSE06 single point, 6 runs (80 to 81 atoms): 27 to 43 s each on 16 vCPUs (Intel Xeon)."]}